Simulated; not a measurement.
{"formula": "La2Pt3AuSb4", "space_group": "P-4m2", "property": "plasma frequency and Fermi velocity", "method": {"name": "r²SCAN", "program": "The DFT code and BoltzTraP2 26.3.1", "known_error": "In our tests on 28 metals, its plasma frequencies missed the measured ones by 13% in the median and were mostly too high, most of all in the magnets Fe and FeSn, at 1.7 and 2.6 times the measured."}, "notes": ["BoltzTraP2 interpolated the bands from 1470 irreducible k-points. The sums over the Fermi surface are at 300 K, without spin–orbit coupling. The plasma frequency is Drude's, unscreened. All electrons are taken to have one mean free path λ, which isn't calculated. Correlations that make electrons heavier are left out."], "structure": {"cell": {"a": 4.779, "c": 10.272}, "sites": [["La", "2g", 0, 0.5, 0.2415], ["Pt", "1a", 0, 0, 0], ["Pt", "2g", 0, 0.5, 0.6171], ["Au", "1b", 0.5, 0.5, 0], ["Sb", "1c", 0.5, 0.5, 0.5], ["Sb", "1d", 0, 0, 0.5], ["Sb", "2g", 0, 0.5, 0.8705]], "relaxed_in": "r²SCAN", "starting_structure": "a calculated one from the Alexandria database"}, "values": {"plasma_frequency_eV": 3.72, "rms_fermi_velocity_1e5_m_per_s": 6.65, "resistivity_times_mean_free_path_1e-16_ohm_m2": 24.7, "lowest_plasma_frequency_eV": 2.72, "highest_plasma_frequency_eV": 4.13, "resistivity_times_mean_free_path_along_best_axis_1e-16_ohm_m2": 19.8, "resistivity_times_mean_free_path_along_worst_axis_1e-16_ohm_m2": 49.3}, "ground_state": {"method": "r²SCAN", "program": "dft", "energy_above_hull_meV_per_atom": 67, "magnetic_order": "none"}, "notes_on_the_results": {"notes": ["The plasma frequency is 4.13 eV in the ab plane and 2.72 along c, with a root mean square of 3.72. On their own k-mesh, these sums have 0.28 states per eV and atom at the Fermi level.", "The resistivity times λ is 19.8 × 10⁻¹⁶ Ω m² in the ab plane and 49.3 along c, with a harmonic mean of 24.7."]}, "run_times": {"this_property": ["r²SCAN single point with band energies (10 atoms, 192 k-points, bands at 40 k-points): 32 s on 4 vCPUs (AMD EPYC).", "r²SCAN single point with band energies, 9 runs (10 atoms, 192 k-points): from 16 s (bands at 105 k-points) to 53 s (bands at 320 k-points) on 16 vCPUs, summing to 5.8 min.", "BoltzTraP2, band interpolation and Boltzmann transport, 5 runs (10 atoms): from 3 s (4 bands, 40 irreducible k-points) to 19 s (6 bands, 1,470 irreducible k-points) on 4 vCPUs (Intel Xeon), summing to 41 s.", "Together these used 97 vCPU-minutes."]}}